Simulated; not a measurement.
{"formula": "Y2BiO2", "space_group": "I4/mmm", "property": "electron–phonon coupling and superconductivity", "method": {"name": "An attempt at harmonic phonons and their coupling to the electrons by linear response in PBEsol, with spin–orbit coupling, and then at the isotropic Eliashberg equations, with an assumed μ* of 0.13, the conventional value (arXiv:cond-mat/9604124), which we take at the phonons' root mean square energy", "program": "dft"}, "notes": ["The second relaxation has no spin–orbit coupling.", "It's in PBEsol since the DFT code's linear response in r²SCAN doesn't take spin–orbit coupling."], "caution": "Some of these results are doubtful; see the notes after them.", "values": {"electron_phonon_coupling_lambda": null, "superconducting_temperature_K": null}, "structure": {"cell": {"a": 3.869, "c": 13.491}, "sites": [["Y", "4e", 0, 0, 0.3314], ["Bi", "2a", 0, 0, 0], ["O", "4d", 0, 0.5, 0.25]], "relaxed_in": "r²SCAN", "starting_structure": "a calculated one from the Materials Project"}, "ground_state": {"method": "r²SCAN", "program": "dft", "energy_above_hull_meV_per_atom": 0, "magnetic_order": "none"}, "notes_on_the_results": {"notes": ["No value is given. Its phonons are all real on one set of meshes, but weren't settled on earlier ones, and no wider mesh has confirmed them. There were 4 runs, in which the phonons' mesh, the k-points and the Fermi surface's mesh stood for supercells of the following widths. At 12, 35 and 84 Å, some phonons came out imaginary between the calculated wavevectors, and λ was 0.36. At 13, 27 and 107 Å, some phonons came out imaginary between the calculated wavevectors, and λ was 0.40. At 15, 31 and 92 Å, the softest phonons depended much on their interpolation, and λ was 0.43. At 19, 38 and 115 Å, λ was 0.47. No larger mesh was tried, by our limits on a calculation's memory and time.", "The run's numbers follow all the same. They may be far off.", "The DFT code relaxed the crystal again in PBEsol, where its volume is 2.7% smaller. Linear response gave its harmonic phonons and their coupling to the electrons, with spin–orbit coupling, on a mesh that stands for a supercell 19 Å wide. The electrons' smearing of 0.4 eV, with which the phonons were calculated, can hide a weak charge-density wave. For the sums over the Fermi surface, the phonons and their coupling were interpolated onto a much denser mesh.", "Coupling: λ = 0.47, with 0.13 states per eV per atom at PBEsol's Fermi level. The phonons that couple have a logarithmic mean of 5.7 meV and a root mean square of 12.0 meV, so λ⟨ω²⟩ = 68 meV². That product goes inversely as the mass of the atoms that move, so it weighs light atoms most, and compares the strength of scattering only between crystals of like masses. The highest phonon is 74.4 meV.", "Phonons under 5.0 meV give half of λ. By wavevector, the 24% of the zone that couples most strongly gives half. The three lowest of the 15 branches give 89%. By the atoms that move, Y gives 0.05, Bi gives 0.40 and O gives 0.02.", "Transition: the isotropic Eliashberg equations give 0.35 K with an assumed repulsion of μ* = 0.13 at the phonons' root mean square energy, 0.59 K with 0.10 and 0.19 K with 0.16. McMillan's formula gives 0.36 K, and Allen and Dynes's 0.36 K.", "The anisotropic equations, which let the gap vary over the Fermi surface as it can in a clean crystal, and follow the density of states away from the Fermi level, give 0.38 K. At a quarter of that temperature, the middle 90% of the states at the Fermi level have gaps of 0.044 to 0.067 meV, a spread of 42% of their mean. With a transition under 1 K, that spread is unsure, and isn't among the values.", "The coupling makes the electrons 1 + λ = 1.47 times as heavy, and with that their heat capacity over the temperature is γ = 2.31 mJ/(mol K²) per formula unit. The bands alone give a plasma energy of E = 4.1 eV and a Fermi speed of v = 0.98 × 10⁶ m/s, in the mean over directions. Without defects, the London penetration depth is then ħc√(1 + λ)/E = 58 nm. Mitrović's fit gives a superconducting gap of Δ = 0.0532 meV for the isotropic transition, and so a coherence length of ħv/(πΔ(1 + λ)) = 2620 nm.", "With an eighth of the points on the mesh for the Fermi surface, λ comes out 8% higher, and the transition 0.1 K higher. That is usually mostly the coarser mesh's own error, and no error bar. The full mesh's density of states is within 3% of the converged one. These numbers are from the run at 19, 38 and 115 Å. At q = (0.5, 0, 0.5) in the reciprocal axes of the cell that is given, where a distortion would double the primitive cell, the phonons are merely interpolated, so an instability there could be missed. Correcting the interpolated phonons on a finer mesh of k-points moves λ by 17%, so it is rougher than usual."], "on_the_method": {"known_error": "In our tests on 11 heavy superconductors it gave 0.4 to 3.4 times the measured transition temperatures, and typically 0.8 times. Those runs had passed the checks that this one failed."}}, "run_times": {"this_property": ["PBEsol single point, 2 runs (5 atoms): 5 s (100 k-points) and 8 s (972 k-points) on 4 vCPUs (AMD EPYC).", "PBEsol relaxation (5 atoms, 400 k-points, 6 steps): 11 s on 4 vCPUs (AMD EPYC).", "PBEsol+SOC DFPT electron–phonon coupling with its ground state, Boltzmann resistivity and Eliashberg equations, 4 runs (5 atoms): from 44 min (200 k-points, 25-point q-mesh, 12,800-point fine k- and q-mesh) to 3.5 h (600 k-points, 75-point q-mesh, 16,200-point fine k- and q-mesh) on 60 vCPUs (Intel Xeon), summing to 8.3 h.", "Together these used 498 vCPU-hours."]}}